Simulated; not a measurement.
{"formula": "C12H8AgN2O4", "space_group": "P2_1/c", "property": "surface energy and band edges", "of": {"face": "(1 1 0)", "terminations": ["H (out of CH3), with H (out of OH) at 0.34 Å, C (out of CH2) at 0.49 Å, C (out of C2O2) at 0.67 Å, H at 0.81 Å, C (out of C2OH) at 0.94 Å, N (out of CN2) at 1.28 Å, C (out of AgC4) at 1.55 Å, C at 1.70 Å, C at 2.10 Å, OH (out of C2OH) at 2.21 Å, O (out of C2O2) at 2.45 Å, H (out of CH2) at 2.70 Å, H (out of CH3) at 3.17 Å, Ag at 3.61 Å, C at 3.71 Å, CH2 (out of CH3) at 4.00 Å, OH at 4.42 Å, CH (out of CH2) at 4.58 Å and C2O2 at 4.76 Å beneath it as cut", "H (out of CH2), with H (out of CH3) at 0.47 Å, C at 1.01 Å, CH2 (out of CH3) at 1.30 Å, OH at 1.72 Å, CH (out of CH2) at 1.88 Å, C2O (out of C2O2) at 2.06 Å, H at 2.19 Å, 2 C (out of C2OH) at 2.30 Å, CN2 at 2.60 Å, AgC3 (out of AgC4) at 2.94 Å, C at 3.08 Å, CN (out of CN2) at 3.32 Å, C at 3.48 Å, COH (out of C2OH) at 3.59 Å, CO2 (out of C2O2) at 3.83 Å, 2 H (out of CH2) at 4.03 Å, O (out of OH) at 4.16 Å, CH2 (out of CH3) at 4.60 Å and C at 4.88 Å beneath it as cut"]}, "method": {"name": "r²SCAN+rVV10 on a slab", "program": "dft"}, "notes": ["The cut isn't flat, but goes round some atoms.", "The cut breaks 1.5 Ag–N (2.19 Å) bonds per nm², for the two new faces together.", "The slab's two sides differ, so its energy and stress are their means, and any pair of numbers is in the order of the terminations.", "The slab is bare and stoichiometric. A learned potential (PET-OMat) chose its cut and starting positions, from which r²SCAN+rVV10 relaxed it, with its middle held.", "The remaining notes are on the crystal's structure and ground state.", "Without a U, the gap in r²SCAN+rVV10 of a compound with moments on an open d shell can be several times too narrow.", "r²SCAN+rVV10 can choose the wrong magnetic order, or give one to a crystal that really has none."], "values": {"mean_surface_energy_J_per_m2": null, "ionisation_energy_eV": null, "electron_affinity_eV": null}, "structure": {"cell": {"a": 4.938, "b": 7.664, "c": 14.468, "beta": 102.93}, "sites": [["Ag", "2a", 0, 0, 0], ["C", "4e", 0.1532, 0.1863, 0.8294], ["C", "4e", 0.1776, 0.1906, 0.1731], ["C", "4e", 0.2949, 0.2092, 0.2777], ["C", "4e", 0.3806, 0.6447, 0.0772], ["C", "4e", 0.4672, 0.2481, 0.9695], ["C", "4e", 0.4678, 0.6221, 0.1743], ["O", "4e", 0.0077, 0.7094, 0.8676], ["O", "4e", 0.2792, 0.0632, 0.134], ["N", "4e", 0.2372, 0.1657, 0.9231], ["H", "4e", 0.0356, 0.6205, 0.7057], ["H", "4e", 0.1965, 0.5811, 0.0366], ["H", "4e", 0.3539, 0.5389, 0.2127], ["H", "4e", 0.4707, 0.7274, 0.4547]], "relaxed_in": "r²SCAN+rVV10", "starting_structure": "a measured one from the Crystallography Open Database", "slab": {"atoms": 270, "thickness_A": 20.4, "surface_cell": {"a": 9.12, "b": 14.47, "gamma": 83.0}}}, "ground_state": {"method": "r²SCAN+rVV10", "program": "dft", "energy_above_hull_meV_per_atom": 279, "magnetic_order": "antiferromagnetic"}, "notes_on_the_results": {"notes": ["The slab, or the cell that it's set against, may not have kept the crystal's state of spins and orbitals, since the slab has under a quarter of that cell's gap. More than 3.5 Å below the face, neighbouring atoms move 0.9 Å against each other as the slab relaxes, so it may no longer be a piece of this crystal. So its figures are unreliable, and none is given as a value.", "The remaining notes are on the crystal's structure and ground state.", "Its volume ends 5% smaller than in the measured structure from which it began. The calculation leaves out thermal and zero-point expansion."], "on_the_method": {"known_error": "None applies, since it gives no value."}}, "run_times": {"this_property": ["The learned potential PET-OMat, first guess at the structure, which DFT may not use (54 atoms): 17 s on 4 vCPUs (AMD EPYC).", "The learned potential PET-OMat, screening and relaxations of candidate slabs, 8 runs: from 7 s (at most 96 atoms) to 18 min (at most 200 atoms, 11 faces) on 16 vCPUs, summing to 41 min.", "r²SCAN+rVV10 single point, 12 runs (spin-polarised): from 70 s (54 atoms, 60 k-points) to 19 min (270 atoms, 8 k-points, cell with vacuum) on 16 vCPUs (Intel Xeon), summing to 78 min.", "r²SCAN+rVV10 single point, 2 runs (270 atoms, 24 k-points, spin-polarised, cell with vacuum): 17 to 21 min each on 32 vCPUs (Intel Xeon).", "r²SCAN+rVV10 relaxation in a fixed cell, 8 runs (spin-polarised, cell with vacuum): from 4.4 min (108 atoms, 10 k-points, 13 steps) to 28 min (162 atoms, 12 k-points, 18 steps) on 16 vCPUs (Intel Xeon), summing to 1.8 h.", "r²SCAN+rVV10 relaxation in a fixed cell (270 atoms, 12 k-points, spin-polarised, cell with vacuum, 22 steps): 52 min on 32 vCPUs (Intel Xeon).", "r²SCAN+rVV10 single point with band energies (270 atoms, 24 k-points, bands at 14 k-points, spin-polarised, cell with vacuum): 23 min on 32 vCPUs (Intel Xeon).", "r²SCAN+rVV10 single point with band energies, 4 runs (spin-polarised): from 35 s (54 atoms, 20 k-points, bands at 1 k-point) to 14 min (162 atoms, 44 k-points, bands at 22 k-points, cell with vacuum) on 16 vCPUs (Intel Xeon), summing to 23 min.", "HSE06 single point with band energies (54 atoms, 20 k-points, bands at 9 k-points, spin-polarised): 63 s on 32 vCPUs (AMD EPYC).", "HSE06 single point, 2 runs (108 atoms, spin-polarised, cell with vacuum): 23 min (8 k-points) and 25 min (10 k-points) on 16 vCPUs (Intel Xeon).", "Together these used 141 vCPU-hours.", "These runs were for 3 cuts of its faces together."]}}